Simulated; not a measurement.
{"formula": "C12H32S2Si4", "space_group": "P-1", "property": "Bader charges", "method": {"name": "r²SCAN+rVV10, with Bader's analysis of the density", "program": "our DFT code", "known_error": "In our tests on over 100 crystals, our DFT code's and VASP's mean charges of an element differed by 0.01 e in the median, and by about 0.3 e at most, in perchlorates, where our DFT code's match a calculation with all the electrons."}, "notes": ["Sites are numbered by element in the order of the structure's list, and are given only where an element's atoms differ by 0.05 e or more.", "A Bader charge is not an oxidation state: in a salt it's usually smaller, and in an alloy it also counts how the atoms share the space.", "Our own script averages the atoms' charges, and gives any maximum of the density on a bond between two like atoms of a non-metal or metalloid to those atoms.", "The remaining notes are on the crystal's structure and ground state.", "In a crystal of molecules, the gap in r²SCAN+rVV10 was typically 35 to 45% narrower than by G₀W₀ in our tests."], "values": {"mean_charges_e": {"Si": 2.16, "C": -0.79, "H": 0.03, "S": -0.01}, "charges_of_unlike_sites_e": {"Si1": 2.19, "Si2": 2.13}, "mean_basin_volumes_Å3": {"Si": 8.8, "C": 13.7, "H": 7.2, "S": 25.5}}, "structure": {"cell": {"a": 6.145, "b": 7.845, "c": 11.075, "alpha": 103.46, "beta": 93.32, "gamma": 107.71}, "sites": [["Si", "2i", 0.134, 0.3868, 0.2127], ["Si", "2i", 0.1586, 0.1413, 0.2942], ["C", "2i", 0.0412, 0.556, 0.3307], ["C", "2i", 0.0899, 0.7082, 0.9325], ["C", "2i", 0.1183, 0.9719, 0.6499], ["C", "2i", 0.2291, 0.9614, 0.1703], ["C", "2i", 0.4013, 0.2314, 0.4281], ["C", "2i", 0.421, 0.5116, 0.1716], ["H", "2i", 0.0024, 0.656, 0.286], ["H", "2i", 0.1127, 0.5118, 0.6317], ["H", "2i", 0.1084, 0.0901, 0.6163], ["H", "2i", 0.1789, 0.631, 0.4093], ["H", "2i", 0.154, 0.5991, 0.9499], ["H", "2i", 0.154, 0.8739, 0.5723], ["H", "2i", 0.2348, 0.8193, 0.9165], ["H", "2i", 0.2648, 0.0223, 0.7245], ["H", "2i", 0.3156, 0.8831, 0.2139], ["H", "2i", 0.3468, 0.0333, 0.1138], ["H", "2i", 0.3723, 0.3357, 0.5041], ["H", "2i", 0.4113, 0.6224, 0.1294], ["H", "2i", 0.4201, 0.1195, 0.4666], ["H", "2i", 0.4845, 0.4182, 0.1047], ["H", "2i", 0.4356, 0.7045, 0.6033], ["H", "2i", 0.449, 0.425, 0.7452], ["S", "2i", 0.0284, 0.1936, 0.933]], "relaxed_in": "r²SCAN+rVV10", "starting_structure": "a measured one from the Crystallography Open Database"}, "ground_state": {"method": "r²SCAN+rVV10", "program": "our DFT code", "energy_above_hull_meV_per_atom": 116, "magnetic_order": "none"}, "notes_on_the_results": {"notes": ["The remaining notes are on the crystal's structure and ground state.", "Its volume ends 5% smaller than in the measured structure from which it began. The calculation leaves out thermal and zero-point expansion."]}, "run_times": {"this_property": ["Our DFT code, r²SCAN+rVV10 single point with Bader charges (50 atoms, 90 k-points): 30 s on 16 vCPUs (AMD EPYC)."]}}